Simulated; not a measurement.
{"formula": "MgCuSi2P4", "space_group": "I-4", "property": "relaxed structure and formation energy", "method": {"name": "r²SCAN", "program": "dft", "known_error": "On compounds other than oxides and halides in our tests, it missed measured formation enthalpies by 0.06 eV per atom and volumes by 1.6% on average. Its competing phases and elements may have used any of our builds. Put on one zero, their energies agreed within 0.13 meV per atom in nine of ten, but about one magnetic run in fifty ended in another state."}, "notes": ["A learned potential took the relaxation's first steps, and DFT finished it. No distortion of lower symmetry was looked for, except any that an order of spins or orbitals brings, so the crystal may be unstable against one.", "The hull is built from a list of measured and predicted phases of these elements, in the same method. Most of those were relaxed by a learned potential and then loosely by DFT, which in a few left the potential's cell as it was.", "In our tests the cohesive energies of 22 transition metals missed by 0.4 eV per atom on average, and a compound carries its elements' errors in proportion.", "The states at the Fermi level are averaged over about 0.1 eV.", "A label such as Si1 counts that element's sites, in the structure's order.", "Our list of phases has no other structure of this formula, so none was compared."], "caution": "Some of these results are doubtful; see the notes after them.", "values": {"formation_energy_eV_per_atom": -0.3, "energy_above_hull_meV_per_atom": 86, "cohesive_energy_eV_per_atom": 3.86, "band_gap_eV": 0.0, "states_at_fermi_level_per_eV_per_atom": 0.6, "unenhanced_sommerfeld_coefficient_mJ_per_K2_per_mol_of_atoms": 1.41, "density_g_per_cm3": 2.88, "volume_Å3_per_atom": 19.3, "magnetic_order": "ferromagnetic", "kind_of_order_is_decided_in_this_method": false, "net_moment_μB_per_formula_unit": 0.39, "dimensions_of_bonding": 3, "is_polar": false, "nearest_neighbours_Å": {"Si–P": 2.25, "Cu–P": 2.31, "Mg–P": 2.5}, "neighbours": {"Mg": "4 P at 2.50 Å [MgP₄ tetrahedron, angles 107 to 115°]", "Cu": "4 P at 2.31 Å [CuP₄ tetrahedron, angles 105 to 119°]", "Si1": "4 P at 2.25 Å [SiP₄ tetrahedron]", "Si2": "4 P at 2.26 Å [SiP₄ tetrahedron, angles 106 to 118°]", "P": "2 Si at 2.25 and 2.26 Å, 1 Cu at 2.31 Å and 1 Mg at 2.50 Å"}, "shortest_distances_of_other_pairs_Å": {"Mg–Cu": 3.74, "Mg–Si": 3.74, "Cu–Si": 3.74, "Si–Si": 3.74}, "lowest_mixture_of_other_formulas": [{"formula": "CuSi2P3", "space_group": "Cc", "share_of_atoms": 0.6, "formation_energy_eV_per_atom": -0.275, "structure_is_from": "Alexandria"}, {"formula": "MgSiP2", "space_group": "I-42d", "share_of_atoms": 0.2, "formation_energy_eV_per_atom": -0.527, "structure_is_from": "the Materials Project"}, {"formula": "Mg3P2", "space_group": "Ia-3", "share_of_atoms": 0.125, "formation_energy_eV_per_atom": -0.824, "structure_is_from": "the Materials Project"}, {"formula": "CuP2", "space_group": "P2_1/c", "share_of_atoms": 0.075, "formation_energy_eV_per_atom": -0.169, "structure_is_from": "the Materials Project"}], "energy_above_that_mixture_meV_per_atom": 86}, "structure": {"cell": {"a": 5.536, "c": 10.073}, "sites": [["Mg", "2a", 0, 0, 0], ["Cu", "2c", 0, 0.5, 0.25], ["Si", "2b", 0, 0, 0.5], ["Si", "2d", 0, 0.5, 0.75], ["P", "8g", 0.2267, 0.2343, 0.634]], "relaxed_in": "r²SCAN", "before_relaxation": {"source": "a calculated one from the Open Quantum Materials Database", "space_group": "I-4", "cell": {"a": 5.561, "c": 10.101}, "sites": [["Mg", "2a", 0, 0, 0], ["Cu", "2c", 0, 0.5, 0.25], ["Si", "2b", 0, 0, 0.5], ["Si", "2d", 0, 0.5, 0.75], ["P", "8g", 0.2269, 0.2345, 0.6339]]}}, "notes_on_the_results": {"notes": ["Through its 4 P, Mg shares corners with 4 Cu and 8 Si. Through its 4 P, Cu shares corners with 4 Mg and 8 Si. Through its 4 P, each Si shares corners with 4 Mg, 4 Cu and 4 Si (Si–P–Si 112°).", "The formation energy is relative to hcp Mg, fcc Cu, diamond Si and black P (measured enthalpies usually start from red P or else from white P, which lies higher).", "The magnetic order is undecided, since the lowest states are too close to rank with confidence. DFT often gives a metal weak moments that the real one lacks, so this one's may not be real."]}, "run_times": {"relaxation_and_ground_state": ["The learned potential PET-MAD, first guess at the structure, which DFT may not use (8 atoms): 13 s on 4 vCPUs (AMD EPYC).", "r²SCAN single point, 6 runs (8 atoms): from 7 s (75 k-points, spin-polarised) to 15 s (600 k-points) on 4 vCPUs (AMD EPYC), summing to 60 s.", "r²SCAN single point, 3 runs (spin-polarised): from 8 s (16 atoms, 100 k-points, light settings) to 14 s (16 atoms, 128 k-points, light settings) on 16 vCPUs (AMD EPYC), summing to 30 s.", "r²SCAN relaxation (8 atoms, 245 k-points, 6 steps): 10 s on 16 vCPUs (AMD EPYC).", "r²SCAN single point with band energies (8 atoms, 600 k-points, bands at 242 k-points, spin-polarised): 23 s on 16 vCPUs (AMD EPYC).", "Together these used 22 vCPU-minutes."]}}